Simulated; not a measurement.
{"property": "XPS core-level shifts at a defect", "host": "wurtzite GaN", "formula": "GaN", "space_group": "P6_3mc", "defect": "F on a site of N next to P on a site of N", "symbol": "F_N–P_N(+2)", "charge": 2, "series": ["Core-level shifts of F in wurtzite GaN", "Core-level shifts of P in wurtzite GaN", "Core-level shifts of the host's atoms around a guest on a site of N next to P on a site of N in wurtzite GaN"], "method": "Every value is calculated by DFT, and not measured, in the plane-wave PAW program VASP 6.6.1. The cell has 156 sites, on a lattice from r²SCAN in our DFT code, with one mean-value k-point, a cutoff of 410 eV, a finer grid for the density than usual and the PAW files F, Ga_d_GW, N and P_GW. The start is the lowest state of this charge in an earlier search of many sites, shapes and spins, in r²SCAN and HSE06. Its relaxation is in the meta-GGA r²SCAN, as a closed shell. That state's bonds, charges and core levels are used to choose at most three atoms, within 5.5 Å of the defect. On that structure, r²SCAN, the screened hybrid HSE06 and the GGA PBEsol give each one's binding energy as the difference of two total energies (ΔSCF), without and with a whole core hole. Its electron leaves the cell, the valence electrons relax, and the atoms and the other core electrons are held. The hole has no spin, and there is no spin–orbit coupling. Such an energy holds a constant of the PAW file, so only its shift is given, from a reference in the same supercell. Our own code aligns each cell with the perfect one by its far atoms' core levels, and takes out the potential of a charged defect's images, as Kumagai and Oba's point charges (Phys. Rev. B 89, 195205) in the crystal's calculated static permittivity. Bader charges are from critic2, with the smooth valence density summed in the whole density's basins, so they can differ from all-electron ones. The warm-ups start from neutral atoms' density, which in a charged cell draws a harmless warning from VASP's mixer (BRMIX).", "definitions": "A positive shift is to a higher binding energy. It's that between two peaks of one sample, with one Fermi level, in the limit of few defects. A defect that moves the Fermi level also moves all the peaks together, which isn't counted. A charged defect's own potential is counted, with no screening by free carriers or by a nearby defect of the other sign. The initial-state part is from the Kohn–Sham core level in the ground state, and the screening part is the rest, which is negative where the electrons screen the hole better than at the reference. The final state is the one that an SCF with a closed shell reached, and there are no satellites, widths or intensities. Few atoms lie beside a dilute defect, so a shift doesn't show that its peak could be seen. A small v is a vacancy.", "lab_check": "This method missed its lab check, whose mark was a mean miss of 25%. On 36 shifts of a host's atom with one or two known bonds changed, r²SCAN's mean miss was 0.63 eV, or 56% of the measured shifts' mean size (59% in HSE06 and 52% in PBEsol). Of the 34 that were measured at 0.3 eV or more, it gave 33 the right sign and 1 almost no shift, but it gave the smaller shift of Si–H in silicon the wrong sign. All are lines of O, C, Si, Ge or As, so no metal's line was checked, and none was measured at a lone defect in a bulk crystal. They are of the same bond at a surface, at an interface or in a film, where its strain, screening and charge differ. Our shift was too large in 13 of the 14 where our defect was charged (mostly O–H), and too small in 15 of the 22 where it was neutral. On 6 shifts between two forms of a guest, mostly in heavily doped or implanted samples, r²SCAN's mean miss was 2.55 eV (89%), with every sign right. Most of that miss is from two shifts in SiO₂ between forms of opposite charge, which it made about 2.5 times too large.", "known_error": "In our tests in r²SCAN, a cell about twice as large moved 35 shifts at 16 charged defects by a mean 0.02 eV (1.5% of their mean size) and at most 0.08, and 12 shifts at 6 neutral ones by a mean 0.04 eV (6%) and at most 0.15, at a deep defect in silicon. A cutoff of 600 eV with harder PAW files for the light elements moved 20 shifts by a mean 0.01 eV (0.7%). Like atoms' core levels in the perfect cells differ by up to 0.04 eV, and mostly by under 0.01, so a shift of under 0.1 eV means little. Searching 61 defects again, with three times the random moves, found a lower state at 7 of their 183 stable charges (4%).", "notes": ["In our tests on a few gas molecules, the frozen core of this PAW file for P made P 2p shifts about 8% larger than all-electron ΔSCF's in PySCF."], "lines": [{"line": "F 1s", "atom": "F1", "which": "the defect's own F", "neighbours_in_r²SCAN": "4 Ga at 2.17 to 2.24 Å", "Bader_charge_in_r²SCAN_e": -0.83, "against": "the line of F_N(+2) in the same crystal", "shift_eV": {"r²SCAN": -0.11, "HSE06": -0.11, "PBEsol": -0.11}, "agreement_between_methods": "The three methods agree on the sign. They span 0.00 eV, or 0% of their mean size.", "parts_in_r²SCAN_eV": {"initial_state": -0.07, "screening": -0.04}, "alignment_and_images_included_in_r²SCAN_eV": 0.05, "reference_sites_in_r²SCAN": [{"neighbours": "4 Ga at 2.19 to 2.28 Å", "Bader_charge_e": -0.83}]}, {"line": "P 2p", "atom": "P2", "which": "the defect's own P", "neighbours_in_r²SCAN": "4 Ga at 2.18 to 2.23 Å", "Bader_charge_in_r²SCAN_e": -1.01, "against": "the line of P_Ga(+2) in the same crystal", "shift_eV": {"r²SCAN": -5.15, "HSE06": -5.29, "PBEsol": -4.76}, "agreement_between_methods": "The three methods agree on the sign. They span 0.53 eV, or 10% of their mean size.", "parts_in_r²SCAN_eV": {"initial_state": -4.69, "screening": -0.46}, "alignment_and_images_included_in_r²SCAN_eV": 0.04, "reference_sites_in_r²SCAN": [{"neighbours": "4 N at 1.69 to 1.70 Å", "Bader_charge_e": 3.33}]}, {"line": "Ga 2p", "atom": "Ga4", "which": "the Ga whose bonds the defect changes most, or one of several such, which is on or near a site of its own, 2.2 Å from the nearest part of the defect", "neighbours_in_r²SCAN": "2 N at 1.87 Å, 1 P at 2.18 Å and 1 F at 2.24 Å", "Bader_charge_in_r²SCAN_e": 1.41, "against": "the line of Ga in the perfect crystal", "shift_eV": {"r²SCAN": 1.44, "HSE06": 1.49, "PBEsol": 1.35}, "agreement_between_methods": "The three methods agree on the sign. They span 0.14 eV, or 10% of their mean size.", "parts_in_r²SCAN_eV": {"initial_state": 1.66, "screening": -0.22}, "alignment_and_images_included_in_r²SCAN_eV": 0.7, "reference_sites_in_r²SCAN": [{"neighbours": "4 N at 1.95 Å", "Bader_charge_e": 1.61}]}], "structure_in_r²SCAN": {"shape": "One F lies on a 4-fold site of N, with 4 Ga at 2.17 to 2.24 Å. One P lies on a 4-fold site of N, with 4 Ga at 2.18 to 2.23 Å. Those two atoms are 3.24 Å apart.", "largest_force_eV_per_Å": 0.03, "triplet_above_the_closed_shell_at_this_structure_and_k_point_eV": 2.97, "nearest_and_most_shifted_atoms": {"columns": "atom, x, y and z (Å from the defect's middle), Bader charge (e), and initial-state shift (eV; F 1s, Ga 2p, N 1s and P 2p) from its own site in the perfect crystal, or for one of the defect's own atoms from its reference", "rows": ["F1 -0.803 -0.464 -1.330 -0.83 -0.07", "P2 0.803 0.464 1.330 -1.01 -4.69", "Ga3 -0.740 -0.426 -3.497 +1.63 +1.46", "Ga4 1.088 0.627 -0.823 +1.41 +1.66", "Ga5 -0.981 -0.560 2.102 +1.47 +0.94", "Ga6 -0.752 -2.507 -0.496 +1.62 +1.55", "Ga7 -2.555 0.605 -0.494 +1.62 +1.56", "Ga8 2.638 -0.539 2.091 +1.45 +0.72", "Ga9 0.849 2.555 2.090 +1.46 +0.72", "N10 -2.344 0.502 -3.822 -1.60 +0.88", "N11 -0.734 -2.278 -3.825 -1.61 +0.87", "N12 -2.349 -3.184 -1.229 -1.60 +0.92", "N13 -3.938 -0.441 -1.230 -1.60 +0.91", "N14 0.877 0.507 -3.808 -1.61 +0.98", "N15 0.858 -3.167 -1.224 -1.60 +0.98", "N16 -2.314 2.329 -1.221 -1.60 +0.99"]}, "references": {"F_N(+2)": "One F lies on a 4-fold site of N, with 4 Ga at 2.19 to 2.28 Å.", "P_Ga(+2)": "One P lies on a 4-fold site of Ga, with 4 N at 1.69 to 1.70 Å."}, "primitive_cell_Å": ["3.1839 0.0000 0.0000", "-1.5920 2.7574 0.0000", "0.0000 0.0000 5.1846"], "supercell_matrix": [[3, -1, 1], [-2, -3, 2], [1, -2, -2]], "nearest_image_Å": 12.6}, "run_times": ["r²SCAN relaxation in VASP, with core levels and a triplet's single point, 3 runs (156 atoms): 953 to 1,772 s each on 16 vCPUs (AMD EPYC).", "r²SCAN relaxation of the perfect cell in VASP, with core levels (156 atoms): 701 s on 16 vCPUs (AMD EPYC).", "r²SCAN single point in VASP, and its Bader charges in critic2, 4 runs (156 atoms): 526 to 791 s each on 16 vCPUs (AMD EPYC).", "r²SCAN single points without a core hole and with each, in VASP, from a semilocal warm-up, 5 runs (156 atoms): 570 to 2,132 s each on 16 vCPUs (AMD EPYC).", "HSE06 single point without a core hole, in VASP, from a semilocal warm-up, 4 runs (156 atoms): 2,186 to 3,532 s each on 16 vCPUs (AMD EPYC, Intel Xeon).", "HSE06 single point with a core hole, in VASP, from a semilocal warm-up, 7 runs (156 atoms): 1,786 to 3,754 s each on 16 vCPUs (AMD EPYC, Intel Xeon).", "PBEsol single points without a core hole and with each, in VASP, from a semilocal warm-up, 5 runs (156 atoms): 486 to 950 s each on 16 vCPUs (AMD EPYC).", "PBEsol single point without a core hole, in VASP, from a semilocal warm-up (156 atoms): 181 s on 16 vCPUs (Intel Xeon)."]}